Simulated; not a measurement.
{"formula": "Cs3KPu2Br9", "space_group": "C2/m", "property": "band gap", "method": {"name": "HSE06, without phonons or spin–orbit coupling", "program": "dft", "known_error": "In our tests HSE06 left no gap in two magnets that are measured to have one of about 1 eV or more."}, "notes": ["The calculation keeps the crystal's symmetry, so it could miss a gap that needs orbitals or charges to order, or atoms to pair.", "The remaining notes are on the crystal's structure and ground state.", "The ground state's moments on plutonium are the spins alone, without the orbital moments that spin–orbit coupling brings. The real moments on plutonium, and their order, may be quite different, and in many such metals they vanish.", "Without a U, r²SCAN+rVV10 can turn an insulating oxide or halide with moments into a metal.", "r²SCAN+rVV10 can give a metal moments that are too large, or that the real one lacks, and can choose the wrong order."], "caution": "The crystal's structure or ground state is in some doubt; see the notes after the results.", "structure": {"cell": {"a": 13.865, "b": 8.204, "c": 10.642, "beta": 91.51}, "sites": [["Cs", "2a", 0, 0, 0], ["Cs", "4i", 0.3215, 0, 0.6953], ["K", "2c", 0, 0, 0.5], ["Pu", "4i", 0.339, 0, 0.1724], ["Br", "2b", 0, 0.5, 0], ["Br", "4e", 0.25, 0.25, 0], ["Br", "4i", 0.202, 0, 0.3689], ["Br", "8j", 0.0539, 0.2414, 0.7119]], "relaxed_in": "r²SCAN+rVV10", "starting_structure": "a calculated one from the Alexandria database"}, "values": {"band_gap_eV": 0.0}, "ground_state": {"method": "r²SCAN+rVV10", "program": "dft", "energy_above_hull_meV_per_atom": 16, "band_gap_eV": 0.0, "band_gap_with_spin_orbit_eV": 0.0, "magnetic_order": "antiferromagnetic", "kind_of_order_is_decided_in_this_method": false}, "notes_on_the_results": {"notes": ["The bands touch, cross or nearly do, so any gap is under 0.05 eV.", "The band edges aren't followed once the gap has closed, so how far the bands overlap or have crossed is unknown.", "The remaining notes are on the crystal's structure and ground state.", "The crystal's relaxation began in space group P-3m1 with 15 atoms in the primitive cell, and didn't keep that symmetry.", "A partly filled 5f shell has several states in r²SCAN, and a calculation can end in one that is up to 0.1 eV per atom above the lowest, with another gap and another ranking of the magnetic orders. In our tests, r²SCAN's volumes for metals with moments on plutonium ran from 6% too small to 10% too large. An order of the 5f electrons can distort a crystal far more here than it really does: in our tests it strained a cubic one by 3.5%. In our tests, r²SCAN put plutonium's dihalides, Pu₂Cl₅ and Pu₂Br₅ 50 to 150 meV per atom below mixtures of the metal and the trihalide. That is doubtful, since a study of the phase diagram of Pu and PuCl₃ found no lower chloride (Los Alamos report LADC-5728).", "The magnetic order is undecided, since the lowest states are too close to rank with confidence.", "The ground state's Fermi level lies about 0.1 eV above a gap of about 0.4 eV, with 2 electrons between them for every 30 atoms. DFT can miss strong correlation in the 5f bands of plutonium, so the real states at the Fermi level may be quite different."]}, "run_times": {"this_property": ["HSE06 single point with band energies, 2 runs (30 atoms, 4 k-points, bands at 8 k-points, spin-polarised): 22 to 33 min each on 32 vCPUs (AMD EPYC).", "PBEsol+U single point, 3 runs (30 atoms, 4 k-points, spin-polarised): 64 s to 2.3 min each on 4 vCPUs, summing to 5.2 min.", "PBEsol+U search for the lowest filling of the orbitals (30 atoms, 4 k-points, spin-polarised, light settings): 5.7 min on 4 vCPUs (AMD EPYC).", "HSE06 single point with band energies, with its SCF unconverged (30 atoms, 4 k-points, bands at 8 k-points, spin-polarised): 94 s on 32 vCPUs (AMD EPYC).", "Together these used 31 vCPU-hours."]}}